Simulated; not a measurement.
{"formula": "Pt2Ge", "space_group": "P-62m", "property": "pair of antisites", "of": {"defect": "Ge and Pt on each other's sites", "charge": 0}, "method": {"name": "r²SCAN supercell, relaxed in a fixed cell", "program": "dft", "known_error": "It wasn't checked against measurement; in seven tests a larger cell changed it by up to 0.34 eV, and may change it by more where the two atoms aren't neighbours or leave their sites."}, "notes": ["An element's sites are numbered in the order in which the structure lists them.", "The values leave out spin–orbit coupling.", "The remaining notes are on the crystal's structure and ground state.", "A real form can lie above another if it is made at high pressure or temperature. DFT can also misrank two forms, as r²SCAN puts rutile above anatase, and hcp Co above bcc."], "values": {"energy_to_exchange_two_nearby_atoms_eV": null}, "structure": {"cell": {"a": 6.724, "c": 3.558}, "sites": [["Pt", "3f", 0.3782, 0, 0], ["Pt", "3g", 0.7171, 0, 0.5], ["Ge", "1a", 0, 0, 0], ["Ge", "2d", "1/3", "2/3", 0.5]], "relaxed_in": "r²SCAN", "starting_structure": "a calculated one from the Materials Project"}, "ground_state": {"method": "r²SCAN", "program": "dft", "energy_above_hull_meV_per_atom": 69, "magnetic_order": "none"}, "notes_on_the_results": {"notes": ["Its energy isn't settled. Of the 9 atoms over 5.1 Å away, it moves 2 by more than the 0.5 Å that is allowed. The largest such move is Ge's 2.16 Å, so the supercell may be too small for it, or the crystal unstable. The crystal itself has a lower form, into which the defect lets it relax. With both atoms back on their own sites, the supercell of 54 atoms relaxes to 11 meV per atom under the crystal, or 0.60 eV in all. There Ge has moved furthest, by 0.87 Å, and to within 0.1 Å the space group is P-3. In a supercell of 54 atoms that repeats every 9.8 Å, the calculation gave 1.30 eV for the exchange of Ge2–Pt1 (2.76 Å). The swap is set against the supercell relaxed without it, which lies 0.60 eV under the undistorted crystal. A lone swap's energy in this crystal may be very different, so nothing here counts as a value. A learned potential (PET-OMat) gave DFT its first guess.", "The remaining notes are on the crystal's structure and ground state.", "The crystal lies 69 meV per atom above another structure of this formula, one built by analogy with a form of Pt₂Si, in space group I4/mmm."]}, "run_times": {"this_property": ["The learned potential PET-OMat, relaxations of a supercell with an antisite pair (54 atoms, 4 defect positions): 43 s on 16 vCPUs (Intel Xeon).", "r²SCAN relaxation in a fixed cell, 4 runs (54 atoms, 3×3×3 k-mesh): from 3.1 min (11 steps) to 6.2 min (14 steps) on 16 vCPUs (AMD EPYC), summing to 17 min.", "r²SCAN single point, 9 runs: from 51 s (9 atoms, 1,050 k-points) to 6.2 min (54 atoms, 175 k-points) on 16 vCPUs (AMD EPYC), summing to 28 min.", "r²SCAN single point (9 atoms, 162 k-points): 14 s on 4 vCPUs (AMD EPYC).", "Together these used 12 vCPU-hours.", "Its runs, timed or not, include those on the perfect crystal."]}}